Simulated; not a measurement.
{"formula": "C7H14Cl2O3", "space_group": "Pmn2_1", "property": "relaxed structure and formation energy", "method": {"name": "r²SCAN+rVV10", "program": "dft", "known_error": "On molecular and organic crystals with hydrogen in our tests, none with a Hubbard U, it put 14 formation energies 0.1 eV per atom below their measured enthalpies, and made volumes 5% too small, on average. Its competing phases and elements may have used any of our builds. Put on one zero, their energies agreed within 0.13 meV per atom in nine of ten, but about one magnetic run in fifty ended in another state."}, "notes": ["The hull is built from a list of measured and predicted phases of these elements, in the same method. Most of those were relaxed by a learned potential and then loosely by DFT, which in a few left the potential's cell as it was.", "The formation energy leaves out zero-point energy, which matters with so much hydrogen.", "The cohesive energy is relative to free atoms, and not to free molecules.", "An organic compound can lie far above the hull and still keep, since its bonds change only over high barriers.", "The groups are judged by their atoms' distances, and leave out bonds to metals.", "A label such as C1 counts that element's sites, in the structure's order.", "The formation energy is relative to graphite, H₂ molecules, O₂ molecules and Cl₂ molecules.", "Our list of phases has no other structure of this formula, so none was compared.", "In a crystal of molecules, the gap in r²SCAN+rVV10 was typically 35 to 45% narrower than by G₀W₀ in our tests."], "structure": {"cell": {"a": 11.342, "b": 10.384, "c": 4.221}, "sites": [["C", "2a", 0, 0.0418, 0], ["C", "2a", 0, 0.5835, 0.378], ["C", "2a", 0, 0.7205, 0.2648], ["C", "4b", 0.1027, 0.3914, 0.3833], ["C", "4b", 0.2103, 0.3224, 0.2674], ["H", "2a", 0, -0.0246, 0.1976], ["H", "2a", 0, 0.1417, 0.076], ["H", "2a", 0, 0.5775, 0.639], ["H", "2a", 0, 0.7247, 0.0065], ["H", "4b", 0.0784, 0.7696, 0.3536], ["H", "4b", 0.0989, 0.3962, 0.6439], ["H", "4b", 0.2115, 0.2246, 0.3615], ["H", "4b", 0.2112, 0.3186, 0.0093], ["H", "4b", 0.2115, 0.6265, 0.8496], ["O", "2a", 0, 0.3262, 0.2759], ["O", "4b", 0.102, 0.5194, 0.2656], ["Cl", "4b", 0.1301, 0.0138, 0.7748]], "relaxed_in": "r²SCAN+rVV10", "before_relaxation": {"source": "a measured one from the Crystallography Open Database", "space_group": "Pmn2_1", "cell": {"a": 11.703, "b": 10.49, "c": 4.415}, "sites": [["C", "2a", 0, 0.0619, 0], ["C", "2a", 0, 0.5861, 0.4415], ["C", "2a", 0, 0.7182, 0.3175], ["C", "4b", 0.0998, 0.3951, 0.4561], ["C", "4b", 0.2035, 0.3267, 0.3388], ["H", "2a", 0, 0.0306, 0.2091], ["H", "2a", 0, 0.1553, 0.0069], ["H", "2a", 0, 0.589, 0.6656], ["H", "2a", 0, 0.728, 0.1088], ["H", "4b", 0.066, 0.758, 0.4018], ["H", "4b", 0.1, 0.401, 0.6758], ["H", "4b", 0.203, 0.237, 0.4158], ["H", "4b", 0.203, 0.322, 0.1148], ["H", "4b", 0.231, 0.632, 0.9068], ["O", "2a", 0, 0.3295, 0.3571], ["O", "4b", 0.0988, 0.5205, 0.3369], ["Cl", "4b", 0.124, 0.0104, 0.8205]]}}, "values": {"formation_energy_eV_per_atom": -0.386, "energy_above_hull_meV_per_atom": 187, "cohesive_energy_eV_per_atom": 4.15, "band_gap_eV": 5.07, "gap_is_direct": false, "least_direct_gap_eV": 5.45, "density_g_per_cm3": 1.45, "volume_Å3_per_atom": 9.56, "magnetic_order": "none", "covalent_groups_of_non_metals_per_formula_unit": {"CH2Cl2": 1, "C6H12O3": 1}, "dimensions_of_bonding": 0, "is_polar": true, "nearest_neighbours_Å": {"C–H": 1.08, "C–O": 1.42, "C–Cl": 1.78}, "neighbours": {"C1": "2 H at 1.08 and 1.09 Å (112° apart) and 2 Cl at 1.78 Å (Cl–C–Cl 112°)", "C2 and C4": "1 H at 1.10 Å, 2 O at 1.42 Å and 1 C at 1.50 Å", "C3 and C5": "3 H at 1.09 Å and 1 C at 1.50 Å", "H1, H2, H3, H4, H5, H6, H7, H8 and H9": "1 C at 1.08 to 1.10 Å", "O1 and O2": "2 C at 1.42 Å (109 to 110° apart)", "Cl": "1 C at 1.78 Å"}, "lowest_mixture_of_other_formulas": [{"formula": "CH4", "space_group": "I-43m", "share_of_atoms": 0.288, "formation_energy_eV_per_atom": -0.258, "structure_is_from": "the Materials Project"}, {"formula": "(H3O)Cl", "space_group": "R3m", "share_of_atoms": 0.288, "formation_energy_eV_per_atom": -0.969, "structure_is_from": "the Materials Project"}, {"formula": "(H3O)Cl·2H2O", "space_group": "Cc", "share_of_atoms": 0.211, "formation_energy_eV_per_atom": -1.036, "structure_is_from": "the Materials Project"}, {"formula": "C", "share_of_atoms": 0.211}], "energy_above_that_mixture_meV_per_atom": 187}, "measured": ["Measured at 210 K: a = 11.703 Å, b = 10.490 Å and c = 4.415 Å (Yufit et al., Crystal Growth & Design, 2014; COD 4511723). The relaxed volume is 8.3% smaller. In the measured cell, the relaxed fractional coordinates put the farthest atom 0.61 Å from its measured place."], "notes_on_the_results": {"notes": ["DFT reaches this structure both by itself and after a learned potential has taken the relaxation's first steps. No distortion of lower symmetry was looked for, except any that an order of spins or orbitals brings, so the crystal may be unstable against one.", "Its volume ends 8% smaller than in the measured structure from which it began. The calculation leaves out thermal and zero-point expansion.", "The strongest bonds, judged by their lengths, form separate C₆H₁₂O₃ and CH₂Cl₂ groups, and the shortest contact between those is H–O at 2.09 Å. Between atoms other than H it is C–O at 3.17 Å.", "No moments survive from a start with parallel spins.", "The band gap is indirect, from the zone-boundary point k = (0.5, 0.5, 0.5) to Γ. The least direct gap lies at a point near k = (0.02, 0.39, 0.42). Here k is in the reciprocal axes of the conventional cell."]}, "run_times": {"relaxation_and_ground_state": ["The learned potential PET-MAD, first guess at the structure, which DFT may not use (52 atoms): 36 s on 4 vCPUs (AMD EPYC).", "r²SCAN+rVV10 single point, 2 runs (52 atoms, 20 k-points, spin-polarised): 15 to 22 s each on 16 vCPUs.", "r²SCAN+rVV10 relaxation, 3 runs (52 atoms): from 21 s (84 k-points, 2 steps) to 30 s (20 k-points, 12 steps) on 16 vCPUs (AMD EPYC), summing to 80 s.", "r²SCAN+rVV10 single point with band energies, 3 runs (52 atoms, 20 k-points): from 11 s (bands at 10 k-points) to 24 s (bands at 59 k-points) on 16 vCPUs (AMD EPYC), summing to 56 s.", "Together these used 49 vCPU-minutes."]}}